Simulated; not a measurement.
{"formula": "Mn2Pd4AlSn", "space_group": "R-3m", "property": "magnetocrystalline anisotropy and orbital moments", "method": {"name": "r²SCAN with spin–orbit coupling, in the projected form, by second variation, summed by tetrahedra", "program": "dft", "known_error": "On 20 ferromagnetic metals in our tests, given their measured structures and orders, it had the measured easy direction for 16 and the anisotropy constant within a factor of two for 10, but another order can reverse its sign. r²SCAN has no unique form for spins that can tilt. On 60 random magnets with small cells, in the DFT code but with smearing, older PAW data and coarser k-meshes, the spin–orbit part in its multicollinear form, which we trust less, differed from the projected form's by a median of 21%, and had the other sign for 6. In the projected form, second variation came within 10% of self-consistent runs for 56 of the 58 of those that had both."}, "notes": ["The anisotropy field is 2K/M, the magnetic hardness is √(K/μ₀M²), and the bound on the energy product is for a coercivity as large as that field.", "The anisotropy is for 0 K, and includes the dipolar energy. We haven't tested the orbital moments against measurements.", "An element's sites are numbered as they come in the structure.", "The remaining notes are on the crystal's structure and ground state.", "r²SCAN can give a metal moments that are too large, or that the real one lacks, and can choose the wrong order."], "values": {"anisotropy_constant_MJ_per_m3": 0.19, "anisotropy_energy_meV_per_magnetic_atom": 0.072, "easy_axis": "c", "direction_is_clear_of_the_k_point_error": true, "anisotropy_field_T": 0.57, "magnetic_hardness_parameter": 0.59, "bound_on_the_energy_product_kJ_per_m3": 135, "spin_magnetisation_T": 0.82, "orbital_moments_μB": {"spins along c": {"Mn": 0.012, "Pd1": 0.007, "Pd2": 0.013, "Al": 0.001}, "spins along a": {"Mn": 0.014, "Pd1": 0.008, "Pd2": 0.013, "Al": 0.002}}}, "structure": {"cell": {"a": 4.424, "c": 21.864}, "sites": [["Mn", "6c", 0, 0, 0.2507], ["Pd", "6c", 0, 0, 0.1184], ["Pd", "6c", 0, 0, 0.3711], ["Al", "3a", 0, 0, 0], ["Sn", "3b", 0, 0, 0.5]], "relaxed_in": "r²SCAN", "starting_structure": "a calculated one, made by putting other elements into a structure from the Materials Project or the Crystallography Open Database and relaxing it with the learned potential PET-OMat"}, "ground_state": {"method": "r²SCAN", "program": "dft", "energy_above_hull_meV_per_atom": 9, "magnetic_order": "ferromagnetic"}, "notes_on_the_results": {"notes": ["Spin–orbit coupling is added to the collinear state by second variation. In r²SCAN the spin moments within atomic spheres are Mn 4.10, Pd1 0.09, Pd2 0.14, Al −0.03, Sn −0.05 μB.", "The easy axis is c. Spins at right angles to it, along a, cost 0.072 meV per magnetic atom more, so K = 0.187 MJ/m³, to within about 0.002 from the k-points and how they are summed.", "In meV per magnetic atom, the energy along a less that along c is made of +0.072 from spin–orbit coupling in second variation with smearing, +0.002 from removing the smearing and −0.001 from the dipolar fields between the atoms (without a sample's shape). Half the change in each element's spin–orbit energy is Mn +0.011, Pd +0.064, Al +0.000, Sn −0.007. That splits what two elements cause together equally between them, and would add up to the first part if second order were exact.", "Orbital moments are means over a site's atoms, projected on orthogonalised (Löwdin) atomic orbitals, in second variation, and positive where parallel to the atom's spin.", "The dipolar part is summed over the spin density of the run without spin–orbit coupling. It leaves out each atom's field on itself, taking an atom to be all the points that lie nearest to it.", "In its projected form, r²SCAN sees the spin density only along the direction that is being tested, so a tilt of the spins away from that direction has no exchange field.", "The finest k-mesh has 3,136 points. The directions' energies are summed on it by tetrahedra, which have no smearing but converge more slowly with the k-mesh. The density, the spin and orbital moments and the elements' shares have a Gaussian smearing of 0.1 eV. The PAW data and the cutoff, of 528 eV, are the defaults of the DFT code."]}, "run_times": {"this_property": ["r²SCAN single point (8 atoms, 392 k-points, spin-polarised): 25 s on 4 vCPUs (Intel Xeon).", "NumPy and SciPy, dipolar sum over the spin density: 4 s on 4 vCPUs (Intel Xeon).", "r²SCAN single point with force-theorem magnetic anisotropy, continued from the converged state, 2 runs (8 atoms, 392 k-points, spin-polarised): 56 s and 3.0 min (3,136-point k-mesh for the non-self-consistent bands) on 4 vCPUs (Intel Xeon).", "Together these used 18 vCPU-minutes."]}}